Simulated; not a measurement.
{"material": "amorphous La₃₃Ta₂₉Ti₂₀Ge₁₈ oxide", "nominal_atomic_percent": {"Ge": 6.04, "La": 11.07, "O": 66.44, "Ta": 9.73, "Ti": 6.71}, "how_its_cells_were_made": "The learned potential PET-MAD-S 1.6 cooled 6 melts of about 99 atoms (starting temperature 3900 to 4300 K) at 85 to 96 K/ps, with its pressure corrected to DFT's, to 45% of their starting temperature, and then to 300 K in a few ps. VASP, in r²SCAN+rVV10 without spin, then relaxed each glass's atoms and volume at 0 K. Springs kept the hot anions from pairing. So fast a quench leaves more disorder than a real glass has, and the composition may really crystallise or unmix.", "cell": "Number 6 of 6. One cell's values scatter about the glass's.", "atoms_in_the_cell": {"Ge": 6, "La": 12, "O": 69, "Ta": 10, "Ti": 7}, "structure": {"method": "A learned potential's quench, last relaxed in r²SCAN+rVV10 by our DFT code.", "cubic_cell_side_angstrom": 11.289, "positions_angstrom": {"Ge": [[8.13, 0.99, 2.57], [0.18, 0.97, 10.77], [7.95, 8.13, 7.59], [1.47, 5.32, 0.42], [2.41, 1.75, 8.98], [8.97, 9.26, 3.28]], "La": [[0.38, 8.85, 1.04], [1.86, 5.58, 7.85], [6.11, 10.16, 5.04], [7.93, 2.37, 10.53], [11.15, 0.48, 4.97], [8.41, 9.82, 10.81], [4.46, 4.38, 11.2], [9.6, 3.77, 7.23], [0.45, 9.69, 8.64], [3.38, 5.82, 3.63], [0.22, 7.64, 5.14], [5.38, 0.09, 8.63]], "O": [[3.9, 2.5, 1.75], [7.08, 8.24, 0.54], [2.35, 4.26, 5.43], [7.57, 0.2, 9.43], [6.81, 7.76, 8.89], [0.31, 7.47, 7.75], [7.21, 4.87, 4.2], [2.26, 7.93, 2.65], [0.89, 5.72, 3.55], [10.63, 11.06, 7.18], [7.31, 3.36, 6.45], [4.88, 3.27, 6.5], [7.34, 8.18, 5.97], [4.85, 9.56, 7.03], [6.12, 5.75, 6.63], [4.52, 0.11, 11.15], [4.83, 3.63, 3.92], [9.93, 9.51, 4.71], [9.01, 1.24, 5.86], [11.01, 5.33, 5.88], [1.75, 9.59, 6.6], [5.77, 2.63, 9.09], [10.92, 5.11, 8.9], [2.44, 11.04, 9.57], [0.67, 1.57, 9.21], [10.21, 8.05, 10.15], [10.27, 7.51, 3.09], [5.61, 1.31, 4.6], [5.28, 7.12, 4.34], [4.72, 9.21, 9.72], [9.88, 1.18, 2.87], [10.87, 10.62, 10.68], [5.9, 5.8, 2.02], [4.97, 5.32, 8.92], [0.08, 2.71, 5.93], [2.86, 5.19, 1.46], [1.26, 10.23, 3.54], [8.96, 6.69, 7.56], [2.21, 5.3, 10.16], [8.91, 3.32, 1.44], [0.8, 2.58, 3.32], [7.52, 8.18, 3.35], [7.41, 2.52, 3.28], [3.77, 9.46, 4.69], [2.5, 10.24, 1.05], [1.24, 1.24, 0.88], [8.68, 5.79, 1.87], [3.82, 0.23, 2.68], [3.36, 1.15, 7.59], [9.53, 9.63, 1.68], [6.53, 3.7, 0.74], [2.53, 7.08, 5.61], [4.76, 6.87, 11.04], [0.26, 6.53, 0.89], [7.79, 4.36, 8.87], [7.82, 10.79, 3.49], [10.22, 4.18, 3.35], [0.35, 4.06, 0.93], [3.48, 7.47, 8.07], [4.79, 8.87, 2.21], [2.87, 1.64, 4.9], [10.18, 1.91, 0.11], [1.89, 8.56, 10.4], [8.85, 9.52, 8.12], [3.14, 2.28, 10.51], [2.3, 3.29, 7.98], [9.23, 1.89, 8.5], [6.97, 11.19, 6.87], [7.68, 0.65, 0.95]], "Ta": [[7.47, 4.39, 2.23], [5.01, 7.32, 9.31], [8.8, 0.35, 7.48], [2.93, 9.63, 2.97], [3.3, 8.65, 6.43], [6.19, 7.69, 1.99], [6.19, 4.09, 7.97], [10.71, 2.72, 1.91], [3.24, 0.99, 0.85], [0.54, 4.03, 4.67]], "Ti": [[10.3, 6.77, 8.84], [3.19, 9.75, 10.61], [3.19, 2.71, 6.39], [4.13, 1.86, 3.61], [6.33, 3.07, 4.89], [10.53, 5.89, 2.39], [6.69, 6.5, 5.17]]}}, "density": {"method": "The volume that VASP's r²SCAN+rVV10 gave after the learned potential's quench.", "known_error": "It was 4% from the measured density (root mean square) in 45 oxide glasses and dense films.", "g_per_cm3": 6.18}, "thermal_conductivity": {"method": "Calculated by the harmonic theory of Allen and Feldman, in r²SCAN+rVV10 without spin, by our plane-wave PAW DFT code. That relaxed the cell's atoms again at its volume, to 0.003 eV/Å, and found its force constants by perturbation theory, at 500 eV and Γ. They were interpolated to 4×4×4 wavevectors, with the long-ranged forces of the Born charges. A mode's diffusivity sums its couplings to the others by the heat flux, and we gave that sum's delta function a Gaussian's standard deviation of 1 meV, which is four spacings of the lower half of the modes. The modes have Bose–Einstein statistics, and the structure is frozen at every temperature. Anharmonicity, the long free paths of sound waves, any electrons' heat and a film's interfaces are left out.", "known_error": "It usually reads low, and it failed its check on films. For about 55 bulk oxide glasses at room temperature, it gave a median 0.8 of the measured value, and 0.65 to 1.1 for eight in ten. About a quarter of those were measured as diffusivities, which we multiplied by our own heat capacities. For 19 oxide and nitride films the median was 0.8 too, but that range was 0.5 to 1.6, and it predicted the changes between one laboratory's films no better than assuming none. In–Zn and In–Ga–Zn oxides read 0.45 to 0.75, and no oxide of Hf or Zr could be checked. Other temperatures are nearly unchecked, and the cold values can be much lower still, as Si₃N₄'s was at 100 K.", "at_300_k_w_per_m_k": 0.705, "along_x_y_and_z_at_300_k_w_per_m_k": [0.69, 0.716, 0.708], "by_temperature_w_per_m_k": {"100 K": 0.39, "150 K": 0.513, "200 K": 0.599, "250 K": 0.66, "300 K": 0.705, "400 K": 0.761, "500 K": 0.793, "600 K": 0.812}}, "dielectric_response": {"method": "Perturbation theory in r²SCAN+rVV10 by our DFT code, on a shifted 2×2×2 mesh, with the ions' part from the harmonic modes at Γ. One soft mode can dominate that part in a cell.", "known_error": "These weren't themselves checked against measurements. In 356 oxide cells both constants were a median 2% above those of a method in VASP, whose static constant erred by about 25% against measured oxides. That one was 1.6 to 1.8 times too high for five of nine films with much La or Zr, and only 0.4 to 0.6 of the four highest measured constants, those of Nb₂O₅, SrTa₂O₆, LaLuO₃ and a bismuth borate.", "electronic_dielectric_constant": 4.13, "static_dielectric_constant": 20.9, "mean_born_charges_e": {"Ge": 3.74, "La": 4.33, "O": -2.33, "Ta": 5.61, "Ti": 4.27}}, "run_times": ["r²SCAN+rVV10 relaxation, perturbation theory with a field and Allen–Feldman sums in our DFT code (104 atoms): 823 s on 16 vCPUs (AMD EPYC)."]}